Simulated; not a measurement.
{"material": "amorphous Ga₆₈In₂₅Zn₇ oxide", "family": "amorphous oxide semiconductors", "design": {"base": "Ga", "second": "Zn", "second_percent": 7, "third": "In", "third_percent": 25, "fourth": null, "fourth_percent": 0}, "nominal_atomic_percent": {"Ga": 27.59, "In": 10.14, "O": 59.43, "Zn": 2.84}, "method": "The learned potential PET-MAD-S 1.6 cooled 6 melts of about 101 atoms (starting temperature 3000 to 3500 K) at 66 to 76 K/ps, with its pressure corrected to DFT's, to 45% of their starting temperature, and then to 300 K in a few ps. r²SCAN+rVV10 then relaxed each glass's atoms and volume at 0 K. Springs kept the hot anions from pairing. So fast a quench leaves more disorder than a real glass has, and the composition may really crystallise or unmix. VASP then calculated the cells in r²SCAN+rVV10 at one k-point, without spin. A cell counts as relaxed if no force is over 0.15 eV/Å. A learned potential proposes how the ions follow a strain or a field, and directions in which it slides are pinned. That can leave one cell's modulus a fifth too high. The moduli are Voigt's averages, an upper bound. Neighbours are counted within 1.32 times the cation's usual distance to its three nearest anions, and their means are over the cations. The mean bond length averages each kind of bond's median. The formation energy is from the elements' crystals and molecules, whose runs had their own cutoff and k-meshes, with no correction. The electrons' responses are plain r²SCAN's. ε∞ is from our DFT code, by perturbation theory on a 3×3×3 mesh, with the cells as VASP had relaxed them. The ions' part of κ is VASP's, with Born charges from a finite field at one k-point. The spectrum is VASP's, of independent electrons on a 3×3×3 mesh, with the empty bands raised by HSE06's shift. Tauc's line is fitted where α is 30,000 to 200,000 per cm, and no gap is given where it ends well below the cells' lowest transitions. The index is at 633 nm, from our DFT code's ε∞, with that spectrum's dispersion.", "check_against_measurements": {"summary": "Against measurements on dense films and bulk glasses of oxides and oxynitrides, this method's mean error, and its root-mean-square error in a change, were: density 1% low and 5% (45 cases); Young's modulus 18% low and 21% (29 cases); index 1% high and 3% (34 cases); dielectric constant κ 3% low and 37% (76 cases); Tauc gap 13% low and 23% (31 cases, and 1 with no value). Over amorphous materials of all sorts, they were 1% high and 2% for 50 bond lengths, and 1% high and 13% for 53 coordination numbers. No formation energy or thermal conductivity was compared. Those cases had ε∞ from VASP's finite field at one k-point, so the index and κ with our DFT code's ε∞ haven't been compared with measurements.", "properties": {"density": {"bar": "met", "least_change_taken_as_resolved": "12%"}, "Young's modulus": {"bar": "missed, with an error in a change of 21% (23% among films), against a bar of 11% and 64% for predicting no change", "least_change_taken_as_resolved": "26%"}, "refractive index": {"bar": "missed, with an error in a change of 4.1% among films, against a bar of 3.5% and 19% for predicting no change", "least_change_taken_as_resolved": "7%"}, "dielectric constant κ": {"bar": "missed, with an error in a change of 37% (45% among films), against a bar of 15% and 90% for predicting no change", "least_change_taken_as_resolved": "57%"}, "mean bond length": {"bar": "missed, with an error in a change of 2.7% among films, against a bar of 2% and 22% for predicting no change", "least_change_taken_as_resolved": "4%"}, "mean coordination number": {"bar": "missed, with an error in a change of 13% (15% among films), against a bar of 10% and 69% for predicting no change", "least_change_taken_as_resolved": "17%"}}}, "density_g_per_cm3": {"mean": 5.631, "standard_error": 0.053, "cells": 6}, "youngs_modulus_gpa": {"mean": 105.813, "standard_error": 2.432, "cells": 6}, "refractive_index": {"mean": 1.982, "standard_error": 0.009, "cells": 4}, "static_dielectric_constant": {"mean": 12.025, "standard_error": 0.646, "cells": 4}, "mean_coordination": {"mean": 4.739, "standard_error": 0.065, "cells": 6}, "mean_bond_length_angstrom": {"mean": 1.964, "standard_error": 0.004, "cells": 6}, "formation_energy_ev_per_atom": {"mean": -1.922, "standard_error": 0.005, "cells": 6}, "reuss_lower_bound_on_youngs_modulus_gpa": 94.253, "neighbours": {"Ga": {"O": {"number": 4.509, "median_distance_angstrom": 1.884}}, "In": {"O": {"number": 5.508, "median_distance_angstrom": 2.14}}, "O": {"Ga": {"number": 2.097, "median_distance_angstrom": 1.884}, "In": {"number": 0.936, "median_distance_angstrom": 2.14}, "Zn": {"number": 0.201, "median_distance_angstrom": 1.986}}, "Zn": {"O": {"number": 4.235, "median_distance_angstrom": 1.986}}}, "notes_on_the_results": {"remarks": ["HSE06's highest filled and lowest empty levels at Γ, which may be a defect's, lie 3.04, 3.18, 2.97, 3.15 eV apart in the cells. It puts the six levels on each side of the gap 1.19 eV further apart, on average, than r²SCAN does.", "No Tauc gap is given, since the fitted line ends below the cells' lowest transitions.", "The cells' own indices are 2.005, 1.966, 1.967, 1.990, and those cells' mean density is 5.629 g/cm³."]}, "run_times": ["r²SCAN response to a field in our DFT code, 4 runs (99 to 101 atoms): 26 to 32 s each on one H100."]}